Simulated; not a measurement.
{"formula": "CrVO3", "space_group": "C2", "property": "magnetic ground state among collinear orders", "method": {"name": "r²SCAN+U (U = 1 eV on Cr and 1 eV on V)", "program": "dft", "known_error": "On oxides and halides with a U in our tests, it told rightly whether a magnet has a net moment or is an antiferromagnet in 158 of 184, missed measured ordered moments by 0.3 μB on average, and gave an order to 10 of 11 that really have none. Its competing phases and elements may have used any of our builds. Put on one zero, their energies agreed within 0.13 meV per atom in nine of ten, but about one magnetic run in fifty ended in another state."}, "notes": ["The moments are spins alone, and a site's is that within a sphere whose radius is about 0.4 of its atom's shortest bond.", "A label such as Cr1 counts that element's sites, in the structure's order.", "In our tests on oxides, the gap in r²SCAN with a U missed measured ones by 0.5 eV on average, and was about as often too wide as too narrow."], "caution": "Some of these results are doubtful; see the notes after them.", "values": {"magnetic_order": "antiferromagnetic", "kind_of_order_is_decided_in_this_method": true, "net_moment_μB_per_formula_unit": 0.0, "site_moments_μB": {"Cr1": [2.4, -2.4], "Cr2": [2.41, -2.41], "V1": [1.48, -1.48], "V2": [1.45, -1.45]}, "list_of_orders": [{"order": "spins opposed in none of the Cr2–Cr2 pairs at 2.71 Å, all of the Cr1–V1 pairs at 2.74 Å, all of the V2–V2 pairs at 2.76 Å, half of the V1–V2 pairs at 3.68 Å, none of the Cr1–Cr2 pairs at 3.67 Å and half at 3.70 Å", "energy_meV_per_magnetic_atom": -17.7}, {"order": "the ground state's order (spins opposed in all of the Cr2–Cr2 pairs at 2.71 Å, none of the Cr1–V1 pairs at 2.74 Å, all of the V2–V2 pairs at 2.76 Å, all of the V1–V2 pairs at 3.68 Å, all of the Cr1–Cr2 pairs at 3.67 Å and all at 3.70 Å)", "energy_meV_per_magnetic_atom": -16.3}, {"order": "spins opposed in none of the Cr2–Cr2 pairs at 2.71 Å, none of the Cr1–V1 pairs at 2.74 Å, all of the V2–V2 pairs at 2.76 Å, all of the V1–V2 pairs at 3.68 Å, all of the Cr1–Cr2 pairs at 3.67 Å and all at 3.70 Å", "energy_meV_per_magnetic_atom": -16.0}, {"order": "Cr opposed to V (spins opposed in none of the Cr2–Cr2 pairs at 2.71 Å, all of the Cr1–V1 pairs at 2.74 Å, none of the V2–V2 pairs at 2.76 Å, none of the V1–V2 pairs at 3.68 Å, none of the Cr1–Cr2 pairs at 3.67 Å and none at 3.70 Å)", "energy_meV_per_magnetic_atom": -5.2}, {"order": "parallel spins", "energy_meV_per_magnetic_atom": 0}]}, "structure": {"cell": {"a": 9.583, "b": 5.006, "c": 8.656, "beta": 106.99}, "sites": [["Cr", "4c", 0.1043, 0, 0.1984], ["Cr", "4c", 0.1462, 0.0049, 0.5491], ["V", "4c", 0.0982, 0.5036, 0.6997], ["V", "4c", 0.1503, 0.4959, 0.0506], ["O", "2a", 0, 0.1854, 0], ["O", "2b", 0, 0.7038, 0.5], ["O", "4c", 0.0019, 0.1553, 0.347], ["O", "4c", -0.0005, 0.6569, 0.1507], ["O", "4c", 0.2518, 0.8528, 0.0986], ["O", "4c", 0.2486, 0.3119, 0.2509], ["O", "4c", 0.251, 0.3519, 0.5975]], "relaxed_in": "r²SCAN+U (U = 1 eV on Cr and 1 eV on V)", "starting_structure": "a calculated one from the Materials Project"}, "ground_state": {"method": "r²SCAN+U", "program": "dft", "energy_above_hull_meV_per_atom": 7}, "notes_on_the_results": {"notes": ["By their coarse meshes of k-points, the list's energies can be several meV off.", "Spins are opposed in all of the Cr2–Cr2 pairs at 2.68 Å and in none of the Cr1–V1 pairs at 2.73 Å.", "This is the lowest state found from 60 collinear starts. The list's distances and energies, per Cr or V atom, are from rougher runs with fewer k-points, on the structure relaxed from parallel spins. With the two compared states relaxed and with the full k-points, this state lies 24 meV per Cr or V atom below parallel spins. The order that is lowest in the list has no final run to set against this one, so the pattern of the opposed spins is in doubt. In rougher runs, whose k-points may differ, another magnetic order lies only 0.5 meV per Cr or V atom above the one that is given, and has a gap in r²SCAN+U that is about 0.4 eV narrower. The list leaves out further states, from −15.9 up.", "The electrons with a U may settle in several states, and this is the lowest that a search found in this cell."]}}